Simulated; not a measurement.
{"formula": "KLi2NpBr6", "space_group": "R3", "property": "magnetic ground state among collinear orders", "method": {"name": "r²SCAN+rVV10", "program": "dft", "known_error": "On compounds of Ce, Yb and the actinides in our tests, it told rightly whether a magnet has a net moment or is an antiferromagnet in 29 of 41, and gave moments to 30 of 43 that have no magnetic order."}, "notes": ["The moments are spins alone, and a site's is that within a sphere whose radius is about 0.4 of its atom's shortest bond.", "The values with spin–orbit coupling rest on a further run, with no atom moved and the spins started along c. All the others leave it out. A small change in an actinide's spin doesn't show that the coupling matters little.", "A partly filled 5f shell has several states in r²SCAN, and a calculation can end in one that is up to 0.1 eV per atom above the lowest, with another gap and another ranking of the magnetic orders.", "The moments on neptunium are the spins alone, without the orbital moment, which opposes the spin and is usually as large or larger. The real moments on neptunium, and their order, may be quite different, or they may vanish.", "r²SCAN puts the filled 5f levels of neptunium too high and the empty ones too low, so the real gap may be much wider than r²SCAN's, as it was by 1.5 to 2 eV in our tests of three dioxides."], "caution": "Some of these results are doubtful; see the notes after them.", "structure": {"cell": {"a": 7.234, "c": 19.383}, "sites": [["K", "3a", 0, 0, 0], ["Li", "3a", 0, 0, 0.2118], ["Li", "3a", 0, 0, 0.7169], ["Np", "3a", 0, 0, 0.5205], ["Br", "9b", -0.0001, 0.3646, 0.4576], ["Br", "9b", 0.0868, 0.7481, 0.2891]], "relaxed_in": "r²SCAN+rVV10", "starting_structure": "a calculated one from the Alexandria database"}, "values": {"magnetic_order": "ferromagnetic", "kind_of_order_is_decided_in_this_method": false, "net_moment_μB_per_formula_unit": 4.0, "magnetisation_T": 0.16, "site_moments_μB": {"Np": 3.77}, "with_spin_orbit": {"sizes_of_spin_moments_μB": {"Np": 3.64}, "net_spin_moment_μB_per_formula_unit": 3.88}, "without_it_on_the_same_k_points": {"sizes_of_spin_moments_μB": {"Np": 3.77}, "net_spin_moment_μB_per_formula_unit": 4.0}, "list_of_orders": [{"order": "spins opposed in 1/3 of the Np–Np pairs at 7.23 Å and 1/6 at 7.69 Å", "energy_meV_per_magnetic_atom": -3.1}, {"order": "spins opposed in 2/3 of the Np–Np pairs at 7.23 Å and 2/3 at 7.69 Å", "energy_meV_per_magnetic_atom": -2.7}, {"order": "spins opposed in 2/3 of the Np–Np pairs at 7.23 Å and half at 7.69 Å", "energy_meV_per_magnetic_atom": -2.3}, {"order": "spins opposed in 2/3 of the Np–Np pairs at 7.23 Å and 1/3 at 7.69 Å", "energy_meV_per_magnetic_atom": -2.1}, {"order": "parallel spins", "energy_meV_per_magnetic_atom": 0}]}, "ground_state": {"method": "r²SCAN+rVV10", "program": "dft", "energy_above_hull_meV_per_atom": 61}, "notes_on_the_results": {"notes": ["By their coarse meshes of k-points, the list's energies can be several meV off.", "The magnetic order is undecided, since the lowest states are too close to rank with confidence. One of them has opposed spins and no net moment, and the values are for another.", "This is the lowest state found from six collinear starts. The list's distances and energies, per Np, are from rougher runs with fewer k-points, on the structure relaxed from parallel spins. With the full k-points, and relaxed only where that promised a gain, the best other state lies 0.1 meV per Np higher. The list leaves out further states, from +50 up."]}}